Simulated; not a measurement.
{"material": "amorphous SiO₂/largely crystalline HfO₂ with an oxide layer of 75% Gd and 25% Li", "family": "dipole layers between amorphous silica and largely crystalline hafnia", "design": {"dopant": "Gd", "codopant": "Li", "share": 25}, "added_cations_1e14_per_cm2": {"Gd": 5.44, "Li": 1.81}, "method": "Learned potentials made this structure. NEP89 quenched the two films, and PET-MAD relaxed them, and then, with every mass set to 25 u, melted the middle of the stack at 5000 K, held it at 3200 K for 4.5 ps, cooled it to 1400 K in 9 ps and then to 100 K, and relaxed it. r²SCAN in VASP at 420 eV (PAW, Γ point, dipole correction) then relaxed it for up to 12 steps, towards 0.12 eV/Å. Atoms tagged 0 stayed where the potentials put them, and those tagged 2 moved as one body. A threshold shift is the vacuum step of a blank, which is the same stack with a layer of HfO₂, less this stack's. The learned potential is poor for open 4f shells, so it melted Y in place of Gd, and only the DFT relaxation tells the two apart. There Gd is trivalent, with its 4f electrons held in the core, so their levels are left out of the gap. Our DFT code has no PAW file of Eu, Gd or Yb with 4f in the core, so VASP calculated these cells. The undoped ones are our DFT code's.", "check_against_measurements": "This method missed its check: for six elements, differences between mean shifts were 0.32 V off, where 0.25 was allowed and predicting no change gives 0.44. That supports a large change's direction, and not its size. The other quantities are unchecked. Measured with Gd alone, in other stacks: about −0.35 V from a cap of unknown dose, though +0.11 V without the gate's silicon overlayer (Caraveo-Frescas et al., Applied Physics Letters, 2012). No measured shift was compared for Li.", "limits": "There is no silicon channel, gate metal or fixed charge, and the layer was put at the interface by hand. The potentials have no explicit long-range electrostatics. PET-MAD's energies favour large dipoles more than r²SCAN's do, so it probably exaggerates differences between layers. The slab's free faces can set its gap. The melt's height is fixed by an assumed volume for each oxide, which the added thickness mostly repeats.", "note": "This is one small glass. Its step scatters from glass to glass by 0.6 to 1.2 V, depending on the layer, so only the mean of many is a prediction. A state's shares are of its weight inside VASP's PAW spheres, and another division would give other shares.", "zero_of_the_shifts": "The blank only adds HfO₂ to HfO₂, which should shift nothing, yet its vacuum step lies 0.26 ± 0.05 V from that of the stack with no layer, for an unknown cause. So the zero of these shifts is unsure by about that much, and those from the blank were mostly more negative than the measured ones.", "threshold_shift_of_all_cells_V": {"mean": -0.629, "standard_error": 0.085, "cells": 126, "mean_from_the_stack_with_no_layer": -0.366}, "r2SCAN": {"vacuum_step_hafnia_less_silica_eV": 0.481, "slab_gap_eV": 3.643, "highest_filled_state_shares": {"O": 0.92, "Si": 0.0, "Hf": 0.03, "Li": 0.0, "Gd": 0.05}, "lowest_empty_state_shares": {"O": 0.51, "Si": 0.46, "Hf": 0.0, "Li": 0.02, "Gd": 0.01}, "threshold_shift_V": -2.001, "largest_force_left_eV_per_angstrom": 0.328, "dopants": {"Gd": {"effective_coordination_number": 5.07, "oxygen_bond_angstrom": 2.268, "share_of_its_oxygens_on_Si": 0.24, "share_of_its_oxygens_on_Hf": 0.76}, "Li": {"effective_coordination_number": 2.59, "oxygen_bond_angstrom": 1.915, "share_of_its_oxygens_on_Si": 1.0, "share_of_its_oxygens_on_Hf": 0.0}}, "Si_O_Si_bridges": 42, "oxygens_on_one_Si": 12, "O_O_bonds": 0}, "structure_from_the_learned_potentials": {"cell_angstrom": [10.5, 10.5, 29.0], "elements": "O Si O Si O O O Si O O Si Si O O Si Si O Si O Si O O O O O O Si O O Si Si O Si O O O O O O O O O Si O Si Si Si Si O O O O O O O O Si Si O O O O Si Si O O Si O O O O Si O O Hf O Hf O O O O O O O Hf Hf O Hf O O O O O O O O O O O Hf O Hf O O O Hf Hf O Hf O Hf O O O O Hf O O O O O Hf Hf Hf O Hf O Hf O O O O O Hf Hf O Hf Hf Hf O Hf O Hf O O Li O O Gd O O O Gd Gd Li O O O Gd Gd Gd O", "tags": "100110101110011100010110001110011100100000011001011110001000101100111110121121111111111222122111222222212111222122212121222111112221211222211122111111111111111111", "positions_angstrom": [[4.835, 1.036, 15.056], [8.084, 5.656, 6.61], [2.458, 1.23, 7.806], [6.104, 1.726, 14.211], [4.057, 6.192, 9.953], [4.621, 7.228, 5.515], [2.362, 2.91, 9.877], [8.967, 0.831, 7.194], [3.692, 7.328, 12.278], [6.346, 8.576, 10.86], [2.747, 3.356, 11.397], [7.81, 8.662, 6.812], [7.625, 8.585, 8.445], [8.226, 6.95, 10.507], [3.016, 6.39, 11.202], [6.836, 9.405, 9.598], [8.011, 5.58, 8.238], [2.859, 3.557, 5.777], [8.404, 7.239, 6.283], [0.725, 5.109, 16.105], [5.014, 1.647, 7.253], [2.474, 4.923, 11.657], [8.828, 2.285, 9.976], [6.356, 9.006, 6.18], [0.539, 3.223, 7.975], [4.599, 8.04, 7.978], [5.824, 2.548, 11.367], [9.322, 4.706, 10.451], [1.004, 10.368, 16.676], [5.016, 5.669, 5.929], [3.93, 6.607, 8.405], [8.005, 10.367, 10.253], [1.206, 7.428, 9.163], [4.331, 3.151, 11.589], [9.648, 1.973, 6.246], [4.716, 5.544, 7.507], [0.151, 1.132, 13.966], [10.43, 6.488, 8.962], [6.643, 5.344, 5.845], [5.637, 10.237, 8.768], [2.336, 6.854, 8.162], [2.965, 3.714, 7.389], [6.07, 1.26, 8.4], [7.091, 3.58, 11.478], [5.015, 7.203, 13.252], [10.417, 3.417, 6.456], [4.815, 8.59, 6.449], [0.253, 1.786, 12.515], [9.85, 0.458, 8.489], [10.47, 0.65, 11.22], [8.388, 8.075, 12.815], [1.763, 2.409, 12.294], [1.703, 7.24, 10.728], [3.967, 4.629, 5.182], [7.546, 1.38, 7.753], [0.984, 8.976, 9.054], [7.328, 7.543, 11.734], [3.644, 0.997, 6.664], [3.87, 9.921, 6.234], [9.304, 4.615, 6.225], [5.977, 1.462, 12.562], [1.226, 3.705, 5.474], [8.982, 5.971, 9.508], [8.659, 3.421, 11.114], [8.76, 9.914, 6.407], [3.258, 1.998, 5.418], [9.309, 0.768, 10.035], [6.24, 6.511, 12.377], [5.879, 2.069, 9.793], [10.106, 5.496, 15.043], [6.334, 3.296, 14.411], [2.073, 2.758, 8.341], [3.178, 4.991, 18.099], [3.275, 9.069, 21.996], [8.571, 3.553, 18.328], [8.567, 7.676, 20.083], [1.522, 7.955, 22.282], [1.513, 7.708, 20.117], [8.904, 10.392, 19.112], [1.882, 6.261, 15.972], [3.158, 2.288, 18.005], [10.351, 2.347, 18.118], [4.882, 2.361, 20.134], [7.125, 4.951, 17.893], [3.348, 1.019, 19.676], [3.254, 6.28, 19.733], [3.398, 10.195, 17.81], [10.273, 0.042, 23.384], [8.522, 4.139, 23.81], [5.02, 4.139, 23.818], [4.833, 8.131, 16.437], [8.524, 1.334, 23.759], [1.525, 9.393, 23.808], [4.9, 7.681, 20.143], [5.13, 5.226, 19.833], [1.448, 5.141, 19.919], [10.272, 9.069, 21.995], [8.521, 9.391, 23.81], [5.022, 6.582, 23.761], [3.274, 5.289, 23.386], [10.27, 1.292, 21.8], [3.275, 0.038, 23.387], [1.52, 6.583, 23.753], [8.643, 2.387, 20.145], [1.518, 1.335, 23.757], [10.33, 1.166, 19.745], [10.355, 6.44, 19.615], [8.583, 3.28, 16.261], [6.773, 0.04, 23.387], [3.275, 3.819, 21.996], [8.521, 2.704, 22.284], [6.579, 9.97, 17.797], [6.769, 3.82, 21.997], [3.274, 1.292, 21.804], [5.023, 9.39, 23.814], [3.859, 6.332, 16.276], [6.767, 6.543, 21.805], [8.567, 9.127, 16.095], [6.77, 9.071, 21.994], [1.572, 2.432, 20.125], [10.272, 6.542, 21.8], [8.521, 7.955, 22.284], [6.771, 5.288, 23.388], [1.57, 9.033, 18.143], [4.891, 10.279, 19.865], [8.354, 8.762, 18.098], [0.071, 5.113, 17.723], [7.004, 4.612, 15.758], [1.525, 4.141, 23.81], [3.274, 6.542, 21.803], [5.026, 1.333, 23.763], [6.906, 2.418, 18.141], [8.524, 6.58, 23.754], [1.582, 3.711, 18.411], [6.932, 6.165, 19.686], [10.274, 3.817, 21.995], [5.022, 7.952, 22.285], [1.524, 2.704, 22.283], [10.274, 5.289, 23.383], [1.459, 10.392, 19.598], [4.969, 8.799, 18.416], [7.392, 6.42, 15.23], [5.022, 2.702, 22.287], [6.771, 1.294, 21.803], [8.749, 5.112, 19.761], [1.01, 9.28, 10.921], [1.437, 3.612, 16.245], [3.126, 7.599, 18.146], [9.376, 1.221, 15.735], [10.299, 7.911, 18.067], [5.519, 8.644, 13.698], [9.588, 2.913, 12.348], [6.277, 9.493, 15.437], [2.795, 1.119, 16.201], [1.123, 10.347, 8.049], [6.74, 7.539, 18.27], [4.447, 6.255, 14.409], [7.412, 0.881, 14.761], [6.794, 0.915, 19.608], [9.123, 7.385, 14.703], [5.079, 3.691, 18.326], [5.079, 4.718, 16.385]]}, "structure_after_r2SCAN": {"cell_angstrom": [10.5, 10.5, 29.0], "elements": "O Si O Si O O O Si O O Si Si O O Si Si O Si O Si O O O O O O Si O O Si Si O Si O O O O O O O O O Si O Si Si Si Si O O O O O O O O Si Si O O O O Si Si O O Si O O O O Si O O Hf O Hf O O O O O O O Hf Hf O Hf O O O O O O O O O O O Hf O Hf O O O Hf Hf O Hf O Hf O O O O Hf O O O O O Hf Hf Hf O Hf O Hf O O O O O Hf Hf O Hf Hf Hf O Hf O Hf O O Li O O Gd O O O Gd Gd Li O O O Gd Gd Gd O", "tags": "100110101110011100010110001110011100100000011001011110001000101100111110121121111111111222122111222222212111222122212121222111112221211222211122111111111111111111", "positions_angstrom": [[5.057, 0.825, 14.984], [8.084, 5.656, 6.61], [2.458, 1.23, 7.806], [6.3, 1.533, 14.153], [4.031, 6.138, 9.933], [4.621, 7.228, 5.515], [2.41, 2.894, 9.865], [8.967, 0.831, 7.194], [3.66, 7.323, 12.208], [6.328, 8.546, 10.827], [2.797, 3.316, 11.398], [7.81, 8.662, 6.812], [7.625, 8.585, 8.445], [8.269, 6.966, 10.525], [2.985, 6.343, 11.178], [6.836, 9.404, 9.599], [8.011, 5.58, 8.238], [2.859, 3.557, 5.777], [8.404, 7.239, 6.283], [0.864, 4.853, 15.972], [5.014, 1.647, 7.253], [2.474, 4.876, 11.645], [8.853, 2.268, 9.981], [6.356, 9.006, 6.18], [0.539, 3.223, 7.975], [4.599, 8.04, 7.978], [5.873, 2.511, 11.371], [9.334, 4.693, 10.45], [1.21, 9.956, 16.511], [5.016, 5.669, 5.929], [3.93, 6.607, 8.405], [8.015, 10.349, 10.252], [1.199, 7.425, 9.159], [4.376, 3.111, 11.607], [9.648, 1.973, 6.246], [4.716, 5.544, 7.507], [0.28, 0.97, 13.888], [10.43, 6.488, 8.962], [6.643, 5.344, 5.845], [5.637, 10.237, 8.768], [2.336, 6.854, 8.162], [2.965, 3.714, 7.389], [6.07, 1.26, 8.4], [7.132, 3.556, 11.486], [4.985, 7.104, 13.157], [10.417, 3.417, 6.456], [4.815, 8.59, 6.449], [0.316, 1.724, 12.492], [9.85, 0.458, 8.489], [10.514, 0.616, 11.177], [8.301, 8.079, 12.856], [1.815, 2.353, 12.263], [1.674, 7.201, 10.718], [3.967, 4.629, 5.182], [7.546, 1.38, 7.753], [0.984, 8.976, 9.054], [7.3, 7.526, 11.725], [3.644, 0.997, 6.664], [3.87, 9.921, 6.234], [9.304, 4.615, 6.225], [6.078, 1.364, 12.49], [1.226, 3.705, 5.474], [8.986, 5.965, 9.519], [8.699, 3.396, 11.13], [8.76, 9.914, 6.407], [3.258, 1.998, 5.418], [9.318, 0.748, 10.037], [6.216, 6.437, 12.265], [5.897, 2.082, 9.778], [10.26, 5.242, 14.887], [6.543, 3.102, 14.372], [2.073, 2.758, 8.341], [3.358, 4.659, 17.903], [3.496, 8.719, 21.796], [8.8, 3.277, 18.173], [8.78, 7.368, 19.904], [1.744, 7.605, 22.081], [1.729, 7.37, 19.927], [9.152, 10.085, 18.9], [1.996, 6.034, 15.909], [3.319, 1.956, 17.816], [10.547, 2.007, 17.901], [5.085, 2.022, 19.921], [7.363, 4.665, 17.726], [3.556, 0.684, 19.495], [3.473, 5.922, 19.551], [3.6, 9.844, 17.656], [10.495, -0.308, 23.184], [8.743, 3.789, 23.61], [5.242, 3.789, 23.617], [5.04, 7.845, 16.28], [8.746, 0.983, 23.559], [1.746, 9.043, 23.608], [5.155, 7.32, 19.955], [5.334, 4.883, 19.606], [1.657, 4.809, 19.721], [10.494, 8.719, 21.794], [8.743, 9.041, 23.61], [5.244, 6.232, 23.56], [3.496, 4.939, 23.186], [10.491, 0.942, 21.599], [3.496, -0.312, 23.186], [1.741, 6.233, 23.553], [8.889, 2.081, 19.955], [1.74, 0.985, 23.556], [10.556, 0.849, 19.559], [10.558, 6.103, 19.453], [8.809, 3.094, 16.113], [6.994, -0.31, 23.186], [3.497, 3.469, 21.795], [8.742, 2.354, 22.084], [6.804, 9.633, 17.625], [6.99, 3.47, 21.796], [3.496, 0.942, 21.604], [5.245, 9.04, 23.613], [4.008, 6.092, 16.144], [6.989, 6.193, 21.604], [8.851, 8.91, 15.977], [6.992, 8.721, 21.794], [1.771, 2.109, 19.928], [10.494, 6.191, 21.6], [8.743, 7.605, 22.084], [6.993, 4.938, 23.188], [1.788, 8.676, 17.994], [5.083, 9.938, 19.678], [8.598, 8.437, 17.956], [0.216, 4.794, 17.589], [7.275, 4.472, 15.634], [1.747, 3.791, 23.61], [3.495, 6.192, 21.602], [5.248, 0.983, 23.562], [7.179, 2.105, 17.92], [8.746, 6.23, 23.554], [1.781, 3.388, 18.216], [7.118, 5.861, 19.507], [10.495, 3.467, 21.795], [5.244, 7.602, 22.085], [1.746, 2.353, 22.082], [10.495, 4.939, 23.183], [1.663, 10.074, 19.404], [5.203, 8.47, 18.249], [7.627, 6.308, 15.093], [5.243, 2.352, 22.086], [6.993, 0.944, 21.602], [8.941, 4.812, 19.616], [1.104, 9.338, 10.905], [1.594, 3.371, 16.076], [3.368, 7.262, 18.001], [9.562, 0.969, 15.728], [10.509, 7.569, 17.907], [5.475, 8.546, 13.587], [9.655, 2.862, 12.337], [6.573, 9.182, 15.269], [2.998, 0.728, 16.027], [1.114, 10.345, 8.029], [6.974, 7.229, 18.089], [4.416, 6.078, 14.234], [7.616, 0.662, 14.623], [7.013, 0.592, 19.408], [9.417, 7.229, 14.567], [5.293, 3.352, 18.058], [5.345, 4.639, 16.223]]}, "run_times": ["melt and quench of 2 cells with the learned potential PET-MAD, 64 runs (162 atoms): 2,185 to 7,418 s each on 4 vCPUs (AMD EPYC, Intel Xeon).", "r²SCAN relaxation in VASP, 126 runs (162 atoms): 1,263 to 5,955 s each on 16 vCPUs (AMD EPYC, Intel Xeon).", "HSE06 single point in VASP, 4 runs (162 atoms): 1,555 to 2,656 s each on 16 vCPUs (AMD EPYC)."]}